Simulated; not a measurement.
{"formula": "La3ScAl2O9", "space_group": "P-3m1", "property": "elastic stiffness", "method": {"name": "r²SCAN, from the stresses under strains of about 1% with the atoms relaxed, at 0 K", "program": "dft", "known_error": "In our tests of r²SCAN on semiconductors and insulators without moments, the bulk modulus was typically 6% from the measured one (167 crystals), and the shear modulus 4%, mostly too high (57)."}, "notes": ["The constants are the independent ones, in Voigt's notation, with x along a and y in the plane of a and b.", "The first three moduli are a polycrystal's, as Hill's means of Reuss's and Voigt's bounds, and they give the sound speeds and the Debye temperature. The hydrostatic bulk modulus is a single crystal's, in the limit of zero pressure. The minimum conductivity is Cahill's estimate of what vibrations alone would carry in the same solid fully disordered, at high temperature, and isn't the crystal's.", "An elastically stable crystal can still have unstable vibrations.", "The remaining notes are on the crystal's structure and ground state.", "The gap in r²SCAN is typically 20 to 30% too narrow, by our tests."], "structure": {"cell": {"a": 5.464, "c": 6.724}, "sites": [["La", "1a", 0, 0, 0], ["La", "2d", "1/3", "2/3", 0.325], ["Sc", "1b", 0, 0, 0.5], ["Al", "2d", "1/3", "2/3", 0.8386], ["O", "3e", 0.5, 0, 0], ["O", "6i", 0.173, 0.827, 0.6782]], "relaxed_in": "r²SCAN", "starting_structure": "a calculated one from the Alexandria database"}, "values": {"bulk_modulus_GPa": 194, "shear_modulus_GPa": 119, "young_modulus_GPa": 296, "poisson_ratio": 0.25, "elastically_stable": true, "elastic_constants_GPa": {"C11": 356, "C12": 124, "C13": 110, "C33": 347, "C44": 120, "C14": 2.3}, "density_g_per_cm3": 6.3, "hydrostatic_bulk_modulus_GPa": 194, "bulk_modulus_bounds_GPa": [194, 194], "shear_modulus_bounds_GPa": [119, 119], "universal_anisotropy_index": 0.01, "bulk_over_shear_modulus": 1.63, "young_moduli_along_x_y_z_GPa": [296, 296, 297], "linear_compressibilities_along_x_y_z_per_TPa": [1.67, 1.67, 1.83], "longitudinal_sound_speed_km_per_s": 7.47, "transverse_sound_speed_km_per_s": 4.34, "mean_sound_speed_km_per_s": 4.81, "debye_temperature_K": 633, "minimum_lattice_thermal_conductivity_W_per_m_K": 1.8}, "ground_state": {"method": "r²SCAN", "program": "dft", "energy_above_hull_meV_per_atom": 51, "magnetic_order": "none"}, "run_times": {"this_property": ["r²SCAN relaxation in a fixed cell for the elastic constants, 5 runs (15 atoms, 135 k-points): from 6 s (1 step) to 32 s (6 steps) on 16 vCPUs, summing to 78 s."]}}